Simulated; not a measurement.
{"formula": "C3H14FGe2InN2O7", "space_group": "P-1", "property": "band gap under pressure", "method": {"name": "r²SCAN+rVV10, from cells of slightly less and more volume with the shape and atoms relaxed, at 0 K", "program": "dft", "known_error": "In our tests of r²SCAN on nine mostly stiff crystals without moments, the gap's dE/d ln V was on average 1.0 eV from the measured one and its dE/dP 7 meV per GPa, though a soft crystal's error per GPa can be many times that."}, "notes": ["Its molecules, chains or layers are only weakly bound to one another, so the modulus, and any slope per GPa, is rough.", "The remaining notes are on the crystal's structure and ground state.", "The gap in r²SCAN+rVV10 is typically 20 to 30% too narrow, by our tests."], "caution": "The crystal's structure or ground state is in some doubt; see the notes after the results.", "structure": {"cell": {"a": 7.021, "b": 7.664, "c": 10.453, "alpha": 100.74, "beta": 93.16, "gamma": 91.42}, "sites": [["N", "2i", 0.1051, 0.0231, 0.2635], ["N", "2i", 0.1387, 0.6486, 0.1697], ["H", "2i", 0.0072, 0.4416, 0.6109], ["H", "2i", -0.0152, 0.0935, 0.2553], ["H", "2i", 0.0014, 0.5988, 0.1602], ["H", "2i", 0.0754, 0.1453, 0.6577], ["H", "2i", 0.1193, 0.9497, 0.4494], ["H", "2i", 0.1863, 0.6517, 0.4983], ["H", "2i", 0.2235, 0.4717, 0.37], ["H", "2i", 0.2107, 0.1126, 0.3053], ["H", "2i", 0.2255, 0.5456, 0.1397], ["H", "2i", 0.341, 0.7596, 0.3165], ["H", "2i", 0.3885, 0.3357, 0.5396], ["H", "2i", 0.3658, 1.0562, 0.6053], ["H", "2i", 0.4787, 0.1775, 0.446], ["H", "2i", 0.433, 0.9931, 0.7335], ["In", "2i", 0.1619, 0.8733, 0.0602], ["Ge", "2i", 0.3514, 0.5735, 0.828], ["Ge", "2i", 0.3564, 0.2201, 0.9486], ["C", "2i", 0.0762, 0.8918, 0.3485], ["C", "2i", 0.1456, 0.5933, 0.3967], ["C", "2i", 0.1881, 0.7244, 0.309], ["O", "2i", 0.1496, 0.1098, 0.9782], ["O", "2i", 0.1749, 0.7155, 0.8718], ["O", "2i", 0.2822, 0.3536, 0.8338], ["O", "2i", 0.3673, 0.2127, 0.4977], ["O", "2i", 0.3653, 0.9521, 0.6477], ["O", "2i", 0.4204, 0.3769, 0.0945], ["O", "2i", 0.4607, 0.9081, 0.1125], ["F", "2i", 0.3967, 0.5548, 0.6635]], "relaxed_in": "r²SCAN+rVV10", "starting_structure": "a measured one from the Crystallography Open Database"}, "values": {"gap_slope_with_pressure_meV_per_GPa": 80.5, "gap_slope_with_log_volume_eV": -2.02, "least_direct_gap_slope_with_log_volume_eV": -1.91, "hydrostatic_bulk_modulus_GPa": 25.1}, "ground_state": {"method": "r²SCAN+rVV10", "program": "dft", "energy_above_hull_meV_per_atom": 70, "band_gap_eV": 4.06, "magnetic_order": "none"}, "notes_on_the_results": {"notes": ["With 2% less and more volume (steps of 0.02 in ln V), and the shape and atoms relaxed, the pressure changes by +0.54 and −0.47 GPa, which is a bulk modulus of 25.1 GPa. Each 1% of volume changes a by 0.10%, b by 0.26% and c by 0.60%, and the angles too.", "The r²SCAN+rVV10 gap changes by +42 meV when squeezed and by −39 meV when stretched, so dE/d ln V is −2.02 eV and dE/dP is 80.5 meV per GPa.", "The least direct gap changes by +40 meV when squeezed and by −36 meV when stretched, so its dE/d ln V is −1.91 eV and its dE/dP is 75.9 meV per GPa.", "The remaining notes are on the crystal's structure and ground state.", "The crystal's relaxation moved far from the starting structure.", "Its volume ends 6% smaller and its cell's c ends 7% shorter than in the measured structure from which it began. The calculation leaves out thermal and zero-point expansion."]}, "run_times": {"this_property": ["r²SCAN+rVV10 relaxation in a fixed cell, 11 runs (60 atoms, 72 k-points): from 26 s (1 step) to 1.8 min (9 steps) on 16 vCPUs (AMD EPYC), summing to 15 min.", "r²SCAN+rVV10 single point with band energies, 3 runs (60 atoms, 18 k-points): from 19 s (bands at 38 k-points) to 24 s (bands at 51 k-points) on 16 vCPUs (AMD EPYC), summing to 64 s.", "Together these used 4.2 vCPU-hours."]}}